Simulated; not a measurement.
{"formula": "La2RhAg", "space_group": "R3m", "property": "optical response and colour of a metal", "method": {"name": "r²SCAN", "program": "dft", "known_error": "In our tests on 21 metals, its reflectance near 633 nm missed the measured one by 4 percentage points in the median, but by 19 to 28 in copper, TiN and AuAl₂, and in an earlier test by 38 in VN."}, "notes": ["The spectrum is that of independent particles, without local fields or spin–orbit coupling. The free electrons' damping isn't calculated, but taken as 0.1 eV. The transitions between bands are smeared by 0.1 eV, and their lifetimes, which would smooth peaks and dips, are left out.", "A reflectance is a flat surface's at normal incidence, and the colour is that of its mirror reflection in daylight. They and ε are means over polarisations. The film is free-standing and has that mean ε, and the sunlight is AM1.5G. The sphere is far smaller than the wavelength, and a value for a range is a mean over photon energy. The dip is the lowest clear local minimum from 390 to 750 nm, and its place is only rough.", "r²SCAN puts the filled d bands of Ag too high, so any transitions from them begin too low, in a true metal by some tenths of an eV. r²SCAN misplaces the f levels of La, so the transitions from or to them are unreliable.", "The lowest plasmon is taken as the first energy at which ε₁ rises through zero with an ε₂ under 2, or under 5 if that zero is sharp. The strongest peak of energy loss can lie far higher. Over 8 eV ε₁ often grazes zero, so the plasmon can be many eV wide, and another zero could have counted. Its energy hasn't been tested against measurement."], "structure": {"cell": {"a": 4.193, "c": 22.605}, "sites": [["La", "3a", 0, 0, 0], ["La", "3a", 0, 0, 0.1943], ["Rh", "3a", 0, 0, 0.5962], ["Ag", "3a", 0, 0, 0.4318]], "relaxed_in": "r²SCAN", "starting_structure": "a calculated one from the Alexandria database"}, "values": {"unscreened_plasma_energy_of_free_electrons_eV": 2.56, "least_unscreened_plasma_energy_over_polarisations_eV": 2.34, "polarisation_of_plasmon_and_onset": "across c", "lowest_plasmon_eV": 10.57, "interband_onset_eV": null, "reflectance_percent": {"450 nm": 45, "550 nm": 48, "633 nm": 51, "650 nm": 51}, "permittivity_at_633_nm": {"ε1": 0.51, "ε2": 17}, "dip_in_reflectance": {"wavelength_nm": 440, "reflectance_percent": 44}, "interband_ε2": {"0.5 eV": 78, "0.75 eV": 38, "1 eV": 30, "1.25 eV": 18, "1.5 eV": 20, "2 eV": 17, "3 eV": 14, "5 eV": 6.1}, "colour_CIELAB": {"L*": 75, "a*": 0, "b*": 3, "C*": 3}, "sunlight_absorbed_by_an_opaque_piece_percent": 46, "daylight_through_a_10_nm_film_percent": 28, "width_of_hyperbolic_range_eV": 0.0, "absorption_of_a_small_sphere_in_water_um2_per_um3": {"400 to 700 nm": 17, "700 to 1350 nm": 6.4}, "mean_interband_ε2_from_800_to_2500_nm": 32}, "ground_state": {"method": "r²SCAN", "program": "dft", "energy_above_hull_meV_per_atom": 65, "magnetic_order": "none"}, "notes_on_the_results": {"notes": ["The free electrons' plasma energy is 2.56 eV (2.7 across c and 2.3 along c). The plasmon is given for light polarised across c, where the crystal conducts best. That polarisation's ε₁ first rises through zero at 0.19 eV, but with an ε₂ of 173 that is too damped to count as a plasmon. The lowest zero that is sharp, or has little loss, is the plasmon at 10.57 eV.", "Up to 8 eV, the mean ε₂ of the transitions between bands has a local peak of 4.9 at 6.7 eV. For light polarised across c, the ε₂ of the transitions between bands is already over 1 at 0.3 eV, the lowest energy that is looked at, so no onset is given. A clear window, in which it stays under 1 just above the plasmon, is looked for only where the plasmon lies under 5 eV.", "At 633 nm, by axis, ε is −0.64 + 16i across c and 2.8 + 19i along c.", "The absorption of a small sphere of it in water has no strong, clear peak between 0.5 and 5 eV, but rises to 87 μm² per μm³ by 5 eV. The sphere's plasmon needs ε₁ near −3.5 and a small ε₂.", "From 2.32 eV to 3.10 eV, ε₁ is negative for one polarisation and positive for another, and that is the widest of several such stretches. But to count as hyperbolic it has to be larger in size than ε₂ in both, and no such range is 0.05 eV wide. Within that stretch it comes nearest at 2.73 eV, where ε is 2.3 + 12i across c and −2.5 + 13i along c.", "The remaining notes are on the crystal's structure and ground state.", "The crystal lies 65 meV per atom above another structure of this formula, one built by analogy with a form of La₂CoAg, in space group P2_1/m."]}, "run_times": {"this_property": ["r²SCAN single point with independent-particle optics (4 atoms, 578 k-points, 289-point k-mesh for the optics, 91 bands, k·p interpolation between the k-points): 67 s on 4 vCPUs (Intel Xeon)."]}}